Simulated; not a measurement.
{"formula": "V2O3F3", "space_group": "P1", "property": "orbital make-up of the electronic states", "method": {"name": "r²SCAN+U (U = 1 eV on V), with Löwdin's projections of the states", "program": "our DFT code", "known_error": "In our tests on eleven compounds of Cr to Ni, VASP's U, which acts on other orbitals than our DFT code's, gave the d states 1 to 9 points more of the valence edge, in one made the lowest empty state another band's, and moved the d states' centre up by up to 0.4 eV and the anion's p down by up to 0.6 in the five where those were compared, while another choice of orbitals often changes a share by 10 to 60% of itself."}, "notes": ["Our DFT code projects the states on free atoms' orbitals, made orthogonal by Löwdin's method, and our own script averages over energy, so counts and shares are approximate.", "A shell's centre is the mean energy of the middle 80% of its filled states, over all its element's atoms, and its marks are the means around their 10% and 90% points. Its count includes its share of the bonds, so a formally empty shell has one too.", "What a shell has below the lowest energy that is counted, as in the 2s bands of N, O and F, is left out, so its count can be short.", "Energies are from the valence-band top, and states are counted down to −12 eV. A shell may have gaps between its marks, so its centre is a mean and needn't be a level. Weight in a distant band can pull a mark far out, and the centre too.", "The U lowers the filled states of the shell that it acts on and raises the empty ones, so these figures depend on its size.", "The shares of the highest filled and the lowest empty state are means over any states that are degenerate with them. Those within 0.3 eV can differ, since a flatter band nearby can outweigh that state.", "The rest of the states lies in shells that aren't named, such as most elements' outer s, or in no orbital, as between the atoms. Most metals' empty p shells aren't projected on, so their neighbours' counts and shares take in part of that weight.", "The remaining notes are on the crystal's structure and ground state.", "r²SCAN+U can choose the wrong magnetic order, or give one to a crystal that really has none.", "A U can give moments to a compound with one d electron that really has none, as it does the metal SrVO₃, and VO₂, whose ions really pair."], "caution": "The crystal's structure or ground state is in some doubt; see the notes after the results.", "structure": {"cell": {"a": 5.112, "b": 5.151, "c": 12.957, "alpha": 89.4, "beta": 89.26, "gamma": 60.25}, "sites": [["V", "1a", 0, 0, 0], ["V", "1a", 0.0303, 0.0216, 0.4881], ["V", "1a", 0.3292, 0.3132, 0.8236], ["V", "1a", 0.3659, 0.3732, 0.3281], ["V", "1a", 0.6517, 0.6842, 0.1527], ["V", "1a", 0.691, 0.619, 0.6607], ["O", "1a", 0.0478, 0.4267, 0.7404], ["O", "1a", 0.1102, 0.2222, 0.4104], ["O", "1a", 0.2647, 0.6493, 0.4095], ["O", "1a", 0.2671, 0.1059, 0.9051], ["O", "1a", 0.3722, 0.764, 0.0749], ["O", "1a", 0.4738, 0.5864, 0.7466], ["O", "1a", 0.5882, 0.4183, 0.2446], ["O", "1a", 0.7791, 0.3351, 0.5827], ["O", "1a", 0.7978, 0.9146, 0.0782], ["F", "1a", 0.021, 0.5672, 0.2464], ["F", "1a", 0.1126, 0.6734, 0.9042], ["F", "1a", 0.3676, 0.9195, 0.5803], ["F", "1a", 0.4407, -0.0047, 0.2493], ["F", "1a", 0.6201, 0.0132, 0.7441], ["F", "1a", 0.6764, 0.0777, 0.4111], ["F", "1a", 0.6854, 0.2639, 0.909], ["F", "1a", 0.9323, 0.7659, 0.578], ["F", "1a", 0.9535, 0.341, 0.0757]], "relaxed_in": "r²SCAN+U (U = 1 eV on V)", "starting_structure": "a calculated one from the Materials Project"}, "values": {"filled_shells": {"V 3d": {"electrons_per_atom": 2.8, "centre_eV": -4.12, "lower_mark_eV": -6.2, "upper_mark_eV": -0.5}, "O 2p": {"electrons_per_atom": 4.6, "centre_eV": -3.5, "lower_mark_eV": -5.6, "upper_mark_eV": -1.7}, "F 2p": {"electrons_per_atom": 5.6, "centre_eV": -4.51, "lower_mark_eV": -6.4, "upper_mark_eV": -2.7}}, "shares_within_0.3_eV_of_the_valence_band_top_percent": {"V 3d": 80, "F 2p": 11, "O 2p": 7, "the rest": 1}, "shares_within_0.3_eV_of_the_conduction_band_bottom_percent": {"V 3d": 79, "O 2p": 17, "F 2p": 2, "the rest": 2}, "shares_of_the_highest_filled_state_percent": {"V 3d": 77, "O 2p": 12, "F 2p": 10, "the rest": 1}, "shares_of_the_lowest_empty_state_percent": {"V 3d": 80, "O 2p": 17, "F 2p": 2, "the rest": 1}}, "ground_state": {"method": "r²SCAN+U", "program": "our DFT code", "energy_above_hull_meV_per_atom": 16, "magnetic_order": "antiferromagnetic"}, "notes_on_the_results": {"notes": ["The remaining notes are on the crystal's structure and ground state.", "Another structure of this formula, one built by analogy in space group P-1, is large and not calculated here, and lies about 10 meV per atom below the crystal by learned potentials' estimate. The estimate rests on a structure that a learned potential relaxed, and DFT didn't.", "The electrons with a U may settle in several states, and this is the lowest that a search found in this cell."]}, "run_times": {"this_property": ["Our DFT code, r²SCAN+U single point with density of states (48 atoms, 45 k-points, 385-point k-mesh for the density of states, spin-polarised): 5.8 min on 16 vCPUs (AMD EPYC)."]}}